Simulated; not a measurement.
{"formula": "Ba2Ti6O11N2", "space_group": "Cm", "property": "refractive index and optical absorption", "method": {"name": "r²SCAN by independent particles, moved to HSE06's gap, without excitons, local fields, phonons or spin–orbit coupling", "program": "dft", "known_error": "In our tests on 54 crystals with direct gaps over 1.2 eV, it missed the refractive index measured below the gap by 3% on average, while Abbe numbers were about a quarter too high, and absorption near the edge was often only half the measured."}, "notes": ["The onsets share the error of HSE06's gap. In our tests on 25 oxides of early transition metals to which it gave 2 to 4 eV, HSE06 missed the measured gap, mostly an edge of absorption, by 0.4 eV on average, and was usually too wide.", "The remaining notes are on the crystal's structure and ground state.", "The gap in r²SCAN is typically 20 to 30% too narrow, by our tests."], "caution": "The crystal's structure or ground state is in some doubt; see the notes after the results.", "values": {"refractive_index_at_long_wavelengths": 2.32, "electronic_permittivity": 5.39, "refractive_index_at_589_nm": 2.44, "refractive_index_at_589_nm_by_polarisation": {"along a": 2.33, "perpendicular to the ab plane": 2.47, "along b": 2.51}, "birefringence_at_long_wavelengths": 0.127, "birefringence_at_589_nm": 0.178, "abbe_number": 15, "onset_of_direct_absorption_at_1_per_μm_eV": 3.25, "onset_above_band_gap_eV": 0.03, "onset_of_direct_absorption_at_10_per_μm_eV": 3.68, "direct_absorption_at_589_nm_per_μm": 0, "efficiency_of_an_ideal_solar_cell_0.5_μm_thick_by_direct_absorption_percent": 2.3}, "structure": {"cell": {"a": 15.214, "b": 3.919, "c": 9.119, "beta": 98.45}, "sites": [["Ba", "2a", 0, 0, 0], ["Ba", "2a", 0.0974, 0, 0.5403], ["Ti", "2a", 0.3085, 0, 0.0151], ["Ti", "2a", 0.3785, 0, 0.3369], ["Ti", "2a", 0.4211, 0, 0.6752], ["Ti", "2a", 0.667, 0, 0.8641], ["Ti", "2a", 0.722, 0, 0.2099], ["Ti", "2a", 0.7895, 0, 0.542], ["O", "2a", 0.1873, 0, 0.8837], ["O", "2a", 0.3875, 0, 0.8642], ["O", "2a", 0.4216, 0, 0.1554], ["O", "2a", 0.4787, 0, 0.4783], ["O", "2a", 0.5533, 0, 0.7723], ["O", "2a", 0.6242, 0, 0.0649], ["O", "2a", 0.6819, 0, 0.3907], ["O", "2a", 0.7164, 0, 0.6852], ["O", "2a", 0.7918, 0, 0.0083], ["O", "2a", 0.8513, 0, 0.3455], ["O", "2a", 0.9155, 0, 0.6645], ["N", "2a", 0.2546, 0, 0.197], ["N", "2a", 0.312, 0, 0.5362]], "relaxed_in": "r²SCAN", "starting_structure": "a calculated one from the Alexandria database"}, "ground_state": {"method": "r²SCAN", "program": "dft", "energy_above_hull_meV_per_atom": 16, "magnetic_order": "none"}, "notes_on_the_results": {"notes": ["Every transition is moved up by 0.97 eV, which makes the least direct gap 3.23 eV, as in HSE06. That is also its band gap, to within 0.02 eV.", "The transition across r²SCAN's least direct gap, at Γ, is weak: its Kane energy 2|p|²/m is 0.25 eV, as a mean over polarisations. The first transition at that point whose mean Kane energy is 1 eV or more lies 1.39 eV higher.", "Some polarisation reaches 1 per μm at 3.23 eV, and at 3.71 eV all of them do, a spread of 0.49 eV. The first polarisation lies along b and the last at 12° from a, 90° apart. In between, the strongest absorption falls back to 1.9 per μm, at 3.53 eV.", "Up to 10 eV, the mean ε₂, smoothed by 0.1 eV, has peaks of 6.6 at 5.5 eV and 5.2 at 8.5 eV.", "The remaining notes are on the crystal's structure and ground state.", "Learned potentials relaxed some other structures of this formula and put them higher, and DFT didn't calculate them, so one may still be lower."]}, "run_times": {"this_property": ["HSE06 single point with band energies (21 atoms, 36 k-points, bands at 4 k-points): 47 s on 16 vCPUs (AMD EPYC).", "r²SCAN single point with independent-particle optics, 2 runs (21 atoms, 60 k-points): 49 s (1 k-point for the optics, 70 empty bands) and 15 min (100 empty bands, k·p interpolation between the k-points) on 4 vCPUs (AMD EPYC).", "Together these used 75 vCPU-minutes."]}}